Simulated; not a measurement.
{"formula": "LiBC", "space_group": "P6_3/mmc", "property": "vacancy", "of": {"defect": "B vacancy", "charge": 0}, "method": {"name": "r²SCAN supercell, relaxed in a fixed cell", "program": "dft", "known_error": "In 25 pure metals the vacancy's energy was 0.3 eV from the measured one on average and up to 1.1 eV off, and five vacancies other than O's in compounds with a gap were 0.2 to 1.1 eV too low; no alloy or metallic compound was checked, and of magnetic compounds only two oxides, whose O vacancies were 0.3 and 0.9 eV too high."}, "notes": ["It is in a supercell of 120 atoms that repeats every 10.1 Å.", "In the compound the chemical potential of B is at most its element's, and wherever it is lower, the vacancy costs less by as much.", "Only the neutral defect was calculated, though in a crystal with a gap a charged one may cost less."], "values": {"formation_energy_with_its_atom_put_in_its_element_eV": 5.33, "the_same_with_no_atom_moved_eV": 6.05, "element_as": "α-rhombohedral B (space group R-3m)", "change_of_net_moment_muB": 1.0}, "structure": {"cell": {"a": 2.74, "c": 7.003}, "sites": [["Li", "2a", 0, 0, 0], ["B", "2c", "1/3", "2/3", 0.25], ["C", "2d", "1/3", "2/3", 0.75]], "relaxed_in": "r²SCAN", "starting_structure": "a calculated one from the Materials Project"}, "ground_state": {"method": "r²SCAN", "program": "dft", "energy_above_hull_meV_per_atom": 0, "magnetic_order": "none"}, "notes_on_the_results": {"notes": ["Relaxing moves the nearest atoms: 3 C by 0.15 Å outwards on average.", "The crystal's gap in r²SCAN is 1.09 eV, and the vacancy leaves 1.0 electrons in it, about 0.3 eV above the valence band (from 0.1 to 0.5 eV in this cell).", "A learned potential (PET-OMat) gave DFT its first guess, and found no other low minimum by pushing the atoms around this vacancy.", "The remaining notes are on the crystal's structure and ground state.", "At its size, the gap in r²SCAN is typically 20 to 40% too narrow, by our tests, and can be under half the real one."]}, "run_times": {"this_property": ["The learned potential PET-OMat, relaxations of a supercell with a vacancy (119 atoms, 1 defect position): 58 s on 16 vCPUs (AMD EPYC).", "r²SCAN relaxation in a fixed cell, 3 runs (8 k-points, 5 steps): from 22 s (119 atoms) to 39 s (119 atoms, spin-polarised) on 16 vCPUs (AMD EPYC), summing to 88 s.", "r²SCAN single point, 4 runs (119 atoms, spin-polarised): from 20 s (8 k-points) to 66 s (3×3×3 k-mesh) on 16 vCPUs (AMD EPYC), summing to 2.8 min.", "r²SCAN single point, 2 runs (6 atoms): 5 s (160 k-points) and 11 s (540 k-points) on 4 vCPUs (AMD EPYC).", "Together these used 85 vCPU-minutes.", "Its runs, timed or not, include those on the perfect crystal, but not any shared ones behind its element's energy."]}}